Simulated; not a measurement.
{"formula": "Ag2SeF6", "space_group": "C2/m", "property": "relaxed structure and formation energy", "method": {"name": "r²SCAN", "program": "dft", "known_error": "On oxides and halides in our tests, it missed measured formation enthalpies by 0.07 eV per atom and volumes by 1% on average. Its competing phases and elements may have used any of our builds. Put on one zero, their energies agreed within 0.13 meV per atom in nine of ten, but about one magnetic run in fifty ended in another state."}, "notes": ["A learned potential took the relaxation's first steps, and DFT finished it. No distortion of lower symmetry was looked for, except any that an order of spins or orbitals brings, so the crystal may be unstable against one.", "The hull is built from a list of measured and predicted phases of these elements, in the same method. Most of those were relaxed by a learned potential and then loosely by DFT, which in a few left the potential's cell as it was.", "In our tests the cohesive energies of 22 transition metals missed by 0.4 eV per atom on average, and a compound carries its elements' errors in proportion.", "A label such as F1 counts that element's sites, in the structure's order.", "The formation energy is relative to fcc Ag, trigonal Se and F₂ molecules.", "r²SCAN puts Cu's and Ag's filled d levels too high, so such a compound's gap is typically 1 to 2 eV too narrow, and can close."], "structure": {"cell": {"a": 6.747, "b": 7.323, "c": 5.803, "beta": 113.77}, "sites": [["Ag", "4i", 0.3525, 0, 0.6293], ["Se", "2a", 0, 0, 0], ["F", "4i", 0.2938, 0, 0.0199], ["F", "8j", 0.0867, 0.1786, 0.2724]], "relaxed_in": "r²SCAN", "before_relaxation": {"source": "a calculated one from the Alexandria database", "space_group": "C2/m", "cell": {"a": 7.016, "b": 7.519, "c": 6.022, "beta": 116.21}, "sites": [["Ag", "4i", 0.3633, 0, 0.6391], ["Se", "2a", 0, 0, 0], ["F", "4i", 0.2827, 0, 0.0059], ["F", "8j", 0.1024, 0.1761, 0.2694]]}}, "values": {"formation_energy_eV_per_atom": -1.464, "energy_above_hull_meV_per_atom": 56, "cohesive_energy_eV_per_atom": 2.97, "band_gap_eV": 2.74, "gap_is_direct": false, "least_direct_gap_eV": 3.29, "density_g_per_cm3": 5.17, "volume_Å3_per_atom": 14.58, "magnetic_order": "none", "dimensions_of_bonding": 3, "is_polar": false, "nearest_neighbours_Å": {"Se–F": 1.94, "Ag–F": 2.42}, "neighbours": {"Ag": "6 F at 2.42 to 2.49 Å and 1 Ag at 2.94 Å", "Se": "6 F (2 at 1.94 and 4 at 1.95 Å) [SeF₆ octahedron, angles 84 to 96°]", "F1": "1 Se at 1.94 Å and 2 Ag at 2.43 and 2.45 Å", "F2": "1 Se at 1.95 Å and 2 Ag at 2.42 and 2.49 Å"}, "lowest_mixture_of_other_formulas": [{"formula": "AgSeF5", "space_group": "Pnma", "share_of_atoms": 0.778, "formation_energy_eV_per_atom": -1.623, "structure_is_by_analogy": true}, {"formula": "AgF", "space_group": "P6_3/mmc", "share_of_atoms": 0.222, "formation_energy_eV_per_atom": -1.159, "structure_is_from": "our own calculations"}], "energy_above_that_mixture_meV_per_atom": 56}, "notes_on_the_results": {"notes": ["Through its 6 F, Ag shares edges with 3 Ag and 1 Se, and corners with 4 Se. Through its 6 F, Se shares edges with 2 Ag, and corners with 8 Ag.", "The AgF in the mixture lies 20 meV per atom below a measured form, which is in space group Fm-3m (COD 9008598).", "Another structure of this formula, one from OQMD in space group P4_2/mnm, lies 6 meV per atom above the crystal.", "No moments survive from a start with parallel spins.", "The band gap is indirect, from the zone-boundary point k = (1, 0, −0.5) to the zone-boundary point k = (0, 0, 0.5). The least direct gap lies at the zone-boundary point k = (0, 0, 0.5). Here k is in the reciprocal axes of the conventional cell."]}, "run_times": {"relaxation_and_ground_state": ["The learned potential PET-MAD, first guess at the structure, which DFT may not use (9 atoms): 14 s on 4 vCPUs (Intel Xeon).", "r²SCAN single point, 2 runs (9 atoms): 10 s (324 k-points) and 12 s (100 k-points, spin-polarised) on 4 vCPUs (AMD EPYC).", "r²SCAN relaxation (9 atoms, 100 k-points, 7 steps): 15 s on 4 vCPUs (AMD EPYC).", "r²SCAN single point with band energies, 2 runs (9 atoms, 100 k-points): 9 s (bands at 20 k-points) and 12 s (bands at 116 k-points) on 4 vCPUs (AMD EPYC).", "Together these used 4.8 vCPU-minutes."]}}